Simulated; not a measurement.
{"formula": "C14H19ClO", "space_group": "P2_1/m", "property": "effective masses", "method": {"name": "r²SCAN+rVV10 without spin–orbit coupling or phonons, as the bare bands' conductivity masses, averaged over each edge's carriers at 300 K", "program": "The DFT code and BoltzTraP2 26.3.1"}, "notes": ["A carrier's mass is the harmonic mean over directions.", "The distance to the next band is the least at one k-point, among the states within 0.1 eV of the edge.", "A density-of-states mass gives the effective density of states at 300 K, and can lie under the conductivity mass where a band isn't parabolic.", "Values are capped at 50 mₑ. A heavier mass is only rough, and the interpolation's noise can make it far too light.", "Coordinates of k are in the reciprocal axes of the conventional cell.", "The remaining notes are on the crystal's structure and ground state.", "In a crystal of molecules, the gap in r²SCAN+rVV10 was typically 35 to 45% narrower than by G₀W₀ in our tests."], "caution": "Some of these results are doubtful; see the notes after them.", "values": {"electron_mass_mₑ": 4.7, "electron_masses_by_direction_mₑ": {"along b": 2.1, "at 2° from a": 7.0, "at 2° from the normal to the ab plane": "over 50"}, "electron_density_of_states_mass_mₑ": 4.3, "effective_density_of_conduction_states_at_300_K_per_cm3": 2.3e+20, "conduction_bottom_at": "zone-boundary point k = (0.5, 0, 0)", "distance_to_the_next_conduction_band_eV": 0.58, "hole_mass_mₑ": "over 50", "hole_masses_by_direction_mₑ": {"along a": 24, "along b": "over 50", "normal to the ab plane": "over 50"}, "hole_density_of_states_mass_mₑ": 24, "effective_density_of_valence_states_at_300_K_per_cm3": 2.9e+21, "valence_top_at": "zone-boundary point k = (0, 0.5, 0.5)", "distance_to_the_next_valence_band_eV": 0.0}, "structure": {"cell": {"a": 8.175, "b": 6.857, "c": 11.128, "beta": 100.64}, "sites": [["C", "2e", 0.0208, 0.25, 0.4925], ["C", "2e", 0.024, 0.25, 0.149], ["C", "2e", 0.1014, 0.25, 0.2832], ["C", "2e", 0.5291, 0.25, 0.811], ["C", "2e", 0.6059, 0.25, 0.9469], ["C", "2e", 0.6082, 0.25, 0.6023], ["C", "2e", 0.6597, 0.25, 0.7296], ["C", "2e", 0.7229, 0.25, 0.525], ["C", "2e", 0.8307, 0.25, 0.7764], ["C", "2e", 0.894, 0.25, 0.5723], ["C", "2e", 0.946, 0.25, 0.6992], ["C", "2e", 0.961, 0.25, 0.3558], ["C", "4f", 0.4202, 0.0668, 0.7826], ["H", "2e", 0.0784, 0.25, 0.7363], ["H", "2e", 0.4765, 0.25, 0.5628], ["H", "2e", 0.5068, 0.25, 1.0006], ["H", "2e", 0.6779, 0.25, 0.4272], ["H", "2e", 0.8756, 0.25, 0.8742], ["H", "4f", 0.0512, 0.6201, 0.8771], ["H", "4f", 0.1198, 0.6226, 0.6677], ["H", "4f", 0.18, 0.1217, 0.3059], ["H", "4f", 0.318, 0.6204, 0.028], ["H", "4f", 0.3267, 0.0637, 0.8414], ["H", "4f", 0.3559, 0.0665, 0.6876], ["H", "4f", 0.4959, 0.5651, 0.8004], ["O", "2e", 0.1695, 0.25, 0.536], ["Cl", "2e", 0.1793, 0.25, 0.0519]], "relaxed_in": "r²SCAN+rVV10", "starting_structure": "a measured one from the Crystallography Open Database"}, "ground_state": {"method": "r²SCAN+rVV10", "program": "dft", "energy_above_hull_meV_per_atom": 111, "magnetic_order": "none"}, "notes_on_the_results": {"notes": ["Electrons, whose edge lies at the zone-boundary point k = (0.5, 0, 0): 2.06 mₑ along b, 7.01 at 2° from a and 63 at 2° from the normal to the ab plane, with a harmonic mean of 4.66. Their density-of-states mass, with all bands and valleys, is 4.33 mₑ. At the edge's own wavevector, the next band lies 0.81 eV higher. Among the states within 0.1 eV of the edge, that vertical distance falls to about 0.58 eV.", "Holes, whose edge lies at the zone-boundary point k = (0, 0.5, 0.5): 24.2 mₑ along a, 140 along b and 1400 normal to the ab plane, with a harmonic mean of 61. Their density-of-states mass, with all bands and valleys, is 23.9 mₑ. Two bands meet at the edge, to within 5 meV.", "HSE06 puts the valence top at zone-boundary point k = (0.5, 0, 0), so the holes' masses may differ from these.", "The remaining notes are on the crystal's structure and ground state.", "Its volume ends 9% smaller than in the measured structure from which it began. The calculation leaves out thermal and zero-point expansion."], "on_the_method": {"known_error": "We have no test on crystals of molecules or on bands as narrow as its electrons' and holes', whose masses depend strongly on the functional, and whose real carriers often hop as small polarons."}}, "run_times": {"this_property": ["r²SCAN+rVV10 single point with band energies, 6 runs (70 atoms, 18 k-points): from 7 s (bands at 1 k-point) to 53 s (bands at 320 k-points) on 16 vCPUs (AMD EPYC), summing to 3.2 min.", "BoltzTraP2, band interpolation and Boltzmann transport (70 atoms, 7 bands, 326 irreducible k-points): 4 s on 4 vCPUs (AMD EPYC).", "Together these used 51 vCPU-minutes."]}}